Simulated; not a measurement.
{"subject": "Diffusion of Cl in place of Cu, with one Cu vacancy, along the coincidence interface of Al-terminated θ-CuAl2(001) with Ti(0001)", "series": ["Vacancies, alone or with a guest, diffusing along the coincidence interface of Al-terminated θ-CuAl2(001) with Ti(0001), in which the moving element changes", "Diffusion of Cl in place of Cu, with one Cu vacancy, along interfaces of CuAl2 (θ phase), in which the liner or cap changes"], "method": "Plane-wave PAW r²SCAN, at a cutoff of 450 eV, with no spin–orbit coupling, zero-point energy, tunnelling or entropy. The periodic cell has 150 sites and one defect, 8.5 Å from its images. Its size is fixed, as are the atoms at its second interface, 12.4 Å away through the CuAl2 and 9.2 Å on the other side. The perfect crystal's cell has 96 sites, and meshes that are about as dense. A learned potential proposed the defect's forms and the hops between them, some of several atoms at once, from 4.5 Å into the CuAl2, where heights are negative, to 1.0 Å beyond the interface. The guest wasn't tried on the sites of the Ti or inside that, where it may lie lower. An optimiser of ours then relaxed on r²SCAN's forces the forms that might be lowest, and the forms and saddles of the lowest routes, aiming at 0.03 eV/Å, on 4 k-points and with a Gaussian smearing of 0.25 eV. Those runs had no spin. It passed by those of the host's hops that the potential, corrected by the case's DFT results, put about 0.3 eV or more under their route's top. For some lesser hop it found only a path that stays under the route's top, and no saddle. Hops in which atoms pass from site to site in a ring round the cell, or that take an antisite about half its width from the rest of the defect, were left out. Each relaxed hop was traced from end to end, in steps that move no atom by more than about 1 Å, so a short one may have no points but its ends and its top. No frequencies were calculated. Each energy is a single point on 26 k-points, with a search for lower electronic states, extrapolated from a smearing of 0.15 eV. There the program solves a few k-points and interpolates to the rest, and the search's trials take a coarser mesh. The other methods are such single points on r²SCAN's deciding structures, on 26 k-points, scaled to their own volume of CuAl2: PBEsol (390 eV, lengths × 1.0011) and RPBE (390 eV, lengths × 1.0199). Lengths, charges and moments are r²SCAN's. A route is a chain of hops that carries Cl on without end, at least partly along the named direction, and its migration barrier is its highest point over that defect's lowest form. A guest and its vacancy or extra atom travel together, within about half the cell's width, so routes on which they part are left out. Of the host's atoms only Cu was sent from site to site, so forms and routes with antisites weren't sought, though any that turned up count. They could raise or lower the barrier. Each migration barrier counts from the lowest state in its own cell, so where the interface binds the mover it can have a higher one than the crystal and still carry more.", "known_errors": "In random cases without a gap, a second search, twice as hard and on another potential, changed the easiest direction's value by 0.03 eV on average (2% of the mean value), and by over 0.1 eV in 4 of 32, and the other direction's by 0.02 eV on average (1% of the mean value), and by over 0.1 eV in 3 of 32. In tests, mostly of metals' grain boundaries, a new search in a cell of about twice the area changed the easiest direction's value by 0.15 eV on average (8% of the mean value), and by over 0.1 eV in 7 of 12, and the other direction's by 0.13 eV on average (6% of the mean value), and by over 0.1 eV in 3 of 11. One ordered boundary or interface at 0 K isn't a real one, which is more disordered and has many routes. ", "lab_check": "This sort missed its lab check, of activation energies along wires' interfaces. Differences between liners or caps were off by 0.39 eV, or 128% of their measured size. Real liners and caps are often amorphous, and ours are crystals.", "clean_interface": {"method": "r²SCAN", "surface_cells_of_wire_and_partner": [3, 15], "angle_between_their_shortest_lattice_vectors_deg": 15.0, "wire_strain_percent": 0, "partner_principal_strains_percent": [0.1, -3.6], "wire_thickness_A": 12.4, "partner_thickness_A": 9.3, "wire_atoms_in_a_full_layer": 18, "wire_atoms_added_at_the_interface": 0, "wires_outer_layers": [{"atoms": 18, "spacing_from_the_partners_first_layer_A": 2.48}], "pairs_across_the_interface": {"Al-Ti": {"shortest_A": 2.63, "within_3.37_A": {"pairs_per_nm2": 43.5, "mean_A": 2.87}}, "Cu-Ti": {"shortest_A": 2.8, "within_3.5_A": {"pairs_per_nm2": 5.6, "mean_A": 2.9}}}, "work_of_separation_J_m2": 3.29, "parted_face": "The faces keep the interface's own arrangement or number of atoms, so they aren't both perfect.", "work_of_adhesion_against_a_perfect_face_J_m2": 3.26, "work_of_parting_one_layer_within_the_wire_J_m2": 2.17, "partner": "Every layer of it has distorted, by 0.51 to 0.76 Å.", "doubts": ["Some of these results are doubtful; see the notes after them."], "found_by": "learned potentials' searches over translations and the number of the wire's formula units, with the lowest forms relaxed in r²SCAN. The orientation and termination were chosen, and the interface was kept sharp.", "notes_on_the_results": {"doubts": ["It has an electronic state 0.10 eV a cell below the one in which it was relaxed."]}}, "doubts": ["Some of these results are doubtful; see the notes after them."], "in_the_perfect_crystal": [{"defect": "Cl in place of Cu, with one Cu vacancy", "searched": {"PET-MAD": {"starts": 111, "forms": 48, "paths": 224}, "r²SCAN": {"forms": 7, "paths": 4, "further_tops_looked_at": 10}}, "forms": [{"form": "A", "Cl": {"neighbours_A": {"Al": [2.32, 2.51, 2.54]}, "next_atom_beyond_those_A": 2.87, "Voronoi_volume_A3": 19.0, "from_the_nearest_Cu_site_A": 2.43}, "antisites": ["Al on Cu, 2.4 Å from the empty site"], "atoms_between_sites": ["Cl"], "element_of_the_empty_site": "Cu", "emptiest_Cu_site_before_it_was_emptied": {"neighbours_A": {"Cu": [2.4, 2.4], "Al": [2.56, 2.56, 2.56, 2.56, 2.56, 2.56, 2.56, 2.56]}, "next_atom_beyond_those_A": 4.24, "Voronoi_volume_A3": 12.1}, "nearest_atom_to_that_site_now_A": 2.17, "Cl_to_that_A": 2.43, "host_atoms_well_off_their_sites": 1, "over_the_lowest_form_eV": {"r²SCAN": 0.0}}, {"form": "B", "Cl": {"neighbours_A": {"Al": [2.31, 2.52, 2.54]}, "next_atom_beyond_those_A": 2.89, "Voronoi_volume_A3": 19.3, "from_the_nearest_Cu_site_A": 2.42}, "antisites": ["Al on Cu, 4.9 Å from the empty site"], "atoms_between_sites": ["Cl"], "element_of_the_empty_site": "Cu", "emptiest_Cu_site_before_it_was_emptied": {"neighbours_A": {"Cu": [2.4, 2.4], "Al": [2.56, 2.56, 2.56, 2.56, 2.56, 2.56, 2.56, 2.56]}, "next_atom_beyond_those_A": 4.24, "Voronoi_volume_A3": 12.1}, "nearest_atom_to_that_site_now_A": 2.35, "Cl_to_that_A": 2.42, "host_atoms_well_off_their_sites": 1, "over_the_lowest_form_eV": {"r²SCAN": 0.06}}, {"form": "C", "Cl": {"neighbours_A": {"Cu": [2.49, 3.09], "Al": [2.49, 2.63, 2.82, 2.86, 3.11]}, "next_atom_beyond_those_A": 3.2, "Voronoi_volume_A3": 18.7, "from_the_nearest_Cu_site_A": 2.01}, "antisites": ["Al on Cu, 4.9 Å from the empty site"], "atoms_between_sites": ["Cl"], "element_of_the_empty_site": "Cu", "emptiest_Cu_site_before_it_was_emptied": {"neighbours_A": {"Cu": [2.4, 2.4], "Al": [2.56, 2.56, 2.56, 2.56, 2.56, 2.56, 2.56, 2.56]}, "next_atom_beyond_those_A": 4.24, "Voronoi_volume_A3": 12.1}, "nearest_atom_to_that_site_now_A": 0.13, "Cl_to_that_A": 3.33, "host_atoms_well_off_their_sites": 1, "over_the_lowest_form_eV": {"r²SCAN": 0.17}}, {"form": "D", "Cl": {"neighbours_A": {"Al": [2.39, 2.39, 2.41]}, "next_atom_beyond_those_A": 2.76, "Voronoi_volume_A3": 18.2, "from_the_nearest_Cu_site_A": 2.72}, "antisites": ["Al on Cu, 2.6 Å from the empty site", "Al on Cu, 4.2 Å from the empty site"], "atoms_between_sites": ["Cl"], "element_of_the_empty_site": "Al", "emptiest_Cu_site_before_it_was_emptied": {"neighbours_A": {"Cu": [2.4, 2.4], "Al": [2.56, 2.56, 2.56, 2.56, 2.56, 2.56, 2.56, 2.56]}, "next_atom_beyond_those_A": 4.24, "Voronoi_volume_A3": 12.1}, "nearest_atom_to_that_site_now_A": 0.16, "Cl_to_that_A": 2.72, "host_atoms_well_off_their_sites": 2, "over_the_lowest_form_eV": {"r²SCAN": 1.2}}], "main_hops": [{"hop": 1, "between_forms": ["D", "B"], "atoms_that_move_A": [["Al", 2.33], ["Al", 2.23]], "Al_at_the_top": {"neighbours_A": {"Cu": [2.34, 2.44], "Al": [2.66, 2.67, 2.74, 2.8, 2.82, 2.84, 2.91], "Cl": [2.81]}, "next_atom_beyond_those_A": 3.84, "Voronoi_volume_A3": 15.4}, "top_over_its_two_ends_eV": {"r²SCAN": [0.11, 1.24]}, "top_over_the_lowest_form_eV": {"r²SCAN": 1.3}}, {"hop": 2, "between_forms": ["one that isn't listed", "one that isn't listed"], "atoms_that_move_A": [["Cl", 2.91]], "Cl_at_the_top": {"neighbours_A": {"Al": [2.25, 2.25]}, "next_atom_beyond_those_A": 2.94, "Voronoi_volume_A3": 20.4}, "top_over_the_lowest_form_eV": {"r²SCAN": 1.32}}, {"hop": 3, "between_forms": ["D", "C"], "atoms_that_move_A": [["Al", 2.31], ["Cl", 1.73]], "Cl_at_the_top": {"neighbours_A": {"Al": [2.4, 2.41, 2.41]}, "next_atom_beyond_those_A": 2.77, "Voronoi_volume_A3": 18.4}, "top_over_its_two_ends_eV": {"r²SCAN": [0.17, 1.2]}, "top_over_the_lowest_form_eV": {"r²SCAN": 1.37}}], "lowest_route_in_any_direction": {"hops_in_a_repeat": 20, "repeat_A": 4.8, "highest_hop": 3, "migration_barrier_eV": {"r²SCAN": 1.37, "PBEsol": 1.33, "RPBE": 1.17}}}], "at_the_interface": [{"defect": "Cl in place of Cu, with one Cu vacancy", "searched": {"PET-MAD": {"starts": 470, "forms": 239, "paths": 415}, "r²SCAN": {"forms": 41, "paths": 15, "further_tops_looked_at": 15}}, "forms": [{"form": "A", "Cl": {"height_A": -0.39, "neighbours_A": {"Ti": [2.38, 2.47, 2.49], "Al": [2.5]}, "next_atom_beyond_those_A": 2.99, "Voronoi_volume_A3": 18.7, "from_the_nearest_Cu_site_A": 2.26, "moment_muB": 0.02}, "antisites": ["Al on Cu, 6.1 Å from the empty site"], "atoms_between_sites": ["Al", "Al", "Al", "Cl", "Ti", "Ti"], "element_of_the_empty_site": "Cu", "emptiest_Cu_site_before_it_was_emptied": {"height_A": -2.1, "neighbours_A": {"Cu": [2.47], "Al": [2.54, 2.55, 2.57, 2.57, 2.59, 2.62, 2.68, 2.76], "Ti": [2.83]}, "next_atom_beyond_those_A": 3.59, "Voronoi_volume_A3": 13.6}, "nearest_atom_to_that_site_now_A": 0.45, "Cl_to_that_A": 5.05, "host_atoms_well_off_their_sites": 3, "over_the_lowest_form_eV": {"r²SCAN": 0.0}}, {"form": "B", "Cl": {"height_A": -0.53, "neighbours_A": {"Ti": [2.38, 2.39, 2.49], "Al": [2.81, 2.89, 2.91]}, "next_atom_beyond_those_A": 3.39, "Voronoi_volume_A3": 18.6, "from_the_nearest_Cu_site_A": 2.14, "moment_muB": -0.01}, "emptiest_Cu_site_before_it_was_emptied": {"height_A": -2.1, "neighbours_A": {"Cu": [2.47], "Al": [2.54, 2.55, 2.57, 2.57, 2.59, 2.62, 2.68, 2.76], "Ti": [2.83]}, "next_atom_beyond_those_A": 3.59, "Voronoi_volume_A3": 13.6}, "nearest_atom_to_that_site_now_A": 1.63, "Cl_to_that_A": 4.33, "host_atoms_well_off_their_sites": 3, "over_the_lowest_form_eV": {"r²SCAN": 0.11}}, {"form": "C", "Cl": {"height_A": -0.52, "neighbours_A": {"Ti": [2.37, 2.39, 2.44], "Al": [2.65]}, "next_atom_beyond_those_A": 2.97, "Voronoi_volume_A3": 18.3, "from_the_nearest_Cu_site_A": 2.32, "moment_muB": -0.0}, "antisites": ["Al on Cu, 4.2 Å from the empty site"], "atoms_between_sites": ["Cl"], "element_of_the_empty_site": "Cu", "emptiest_Cu_site_before_it_was_emptied": {"height_A": -2.1, "neighbours_A": {"Al": [2.45, 2.53, 2.54, 2.59, 2.59, 2.6, 2.62, 2.65], "Cu": [2.51], "Ti": [2.92]}, "next_atom_beyond_those_A": 3.88, "Voronoi_volume_A3": 13.2}, "nearest_atom_to_that_site_now_A": 0.49, "Cl_to_that_A": 3.61, "host_atoms_well_off_their_sites": 1, "over_the_lowest_form_eV": {"r²SCAN": 0.22}}, {"form": "D", "Cl": {"height_A": -0.57, "neighbours_A": {"Ti": [2.34, 2.41, 2.5], "Al": [2.58]}, "next_atom_beyond_those_A": 2.88, "Voronoi_volume_A3": 17.3, "from_the_nearest_Cu_site_A": 2.13, "moment_muB": 0.01}, "emptiest_Cu_site_before_it_was_emptied": {"height_A": -2.1, "neighbours_A": {"Al": [2.45, 2.53, 2.54, 2.59, 2.59, 2.6, 2.62, 2.65], "Cu": [2.51], "Ti": [2.92]}, "next_atom_beyond_those_A": 3.88, "Voronoi_volume_A3": 13.2}, "nearest_atom_to_that_site_now_A": 1.76, "Cl_to_that_A": 3.76, "host_atoms_well_off_their_sites": 1, "over_the_lowest_form_eV": {"r²SCAN": 0.37}}, {"form": "E", "Cl": {"height_A": -0.45, "neighbours_A": {"Ti": [2.38, 2.46, 2.47], "Al": [2.49]}, "next_atom_beyond_those_A": 3.12, "Voronoi_volume_A3": 18.7, "from_the_nearest_Cu_site_A": 2.25, "moment_muB": -0.0}, "antisites": ["Al on Cu, 4.2 Å from the empty site", "Al on Cu, 6.1 Å from the empty site"], "atoms_between_sites": ["Al", "Cl", "Cu", "Ti", "Ti"], "element_of_the_empty_site": "Cu", "emptiest_Cu_site_before_it_was_emptied": {"height_A": -2.1, "neighbours_A": {"Al": [2.45, 2.53, 2.54, 2.59, 2.59, 2.6, 2.62, 2.65], "Cu": [2.51], "Ti": [2.92]}, "next_atom_beyond_those_A": 3.88, "Voronoi_volume_A3": 13.2}, "nearest_atom_to_that_site_now_A": 0.26, "Cl_to_that_A": 3.46, "host_atoms_well_off_their_sites": 4, "over_the_lowest_form_eV": {"r²SCAN": 0.58}}, {"form": "F", "Cl": {"height_A": -0.61, "neighbours_A": {"Ti": [2.39, 2.41, 2.6], "Al": [2.66, 2.74, 2.8]}, "next_atom_beyond_those_A": 3.3, "Voronoi_volume_A3": 18.3, "from_the_nearest_Cu_site_A": 1.57, "moment_muB": 0.01}, "emptiest_Cu_site_before_it_was_emptied": {"height_A": -2.1, "neighbours_A": {"Cu": [2.47], "Al": [2.54, 2.55, 2.57, 2.57, 2.59, 2.62, 2.68, 2.76], "Ti": [2.83]}, "next_atom_beyond_those_A": 3.59, "Voronoi_volume_A3": 13.6}, "nearest_atom_to_that_site_now_A": 2.33, "Cl_to_that_A": 5.96, "host_atoms_well_off_their_sites": 2, "over_the_lowest_form_eV": {"r²SCAN": 0.74}}], "main_hops": [{"hop": 1, "between_forms": ["one that isn't listed", "one that isn't listed"], "atoms_that_move_A": [["Cu", 3.37], ["Al", 1.7]], "Cu_at_the_top": {"height_A": -1.7, "neighbours_A": {"Cl": [2.24], "Al": [2.32, 2.35, 2.49]}, "next_atom_beyond_those_A": 2.76, "Voronoi_volume_A3": 16.0, "moment_muB": -0.0}, "top_over_the_lowest_form_eV": {"r²SCAN": 1.9}}, {"hop": 2, "between_forms": ["F", "D"], "atoms_that_move_A": [["Cu", 4.05], ["Cl", 1.17], ["Ti", 0.83]], "Cl_at_the_top": {"height_A": -0.44, "neighbours_A": {"Ti": [2.42, 2.45, 2.45, 2.5]}, "next_atom_beyond_those_A": 2.92, "Voronoi_volume_A3": 17.6, "moment_muB": -0.02}, "top_over_its_two_ends_eV": {"r²SCAN": [1.24, 1.61]}, "top_over_the_lowest_form_eV": {"r²SCAN": 1.98}}, {"hop": 3, "between_forms": ["E", "C"], "atoms_that_move_A": [["Cu", 3.01], ["Al", 1.79], ["Al", 1.46], ["Ti", 0.9]], "Cu_at_the_top": {"height_A": -2.02, "neighbours_A": {"Al": [2.29, 2.29, 2.45, 2.48, 2.57]}, "next_atom_beyond_those_A": 2.84, "Voronoi_volume_A3": 15.5, "moment_muB": 0.01}, "top_over_its_two_ends_eV": {"r²SCAN": [1.42, 1.78]}, "top_over_the_lowest_form_eV": {"r²SCAN": 2.0}}], "lowest_route_along_[010]": {"hops_in_a_repeat": 24, "repeat_A": {"[010]": 6.0, "[-100]": 6.0}, "highest_hop": 3, "migration_barrier_eV": {"r²SCAN": 2.0, "PBEsol": 2.09, "RPBE": 1.8}}, "lowest_route_along_[-100]": {"hops_in_a_repeat": 24, "repeat_A": {"[010]": 6.0, "[-100]": 6.0}, "highest_hop": 3, "migration_barrier_eV": {"r²SCAN": 2.0, "PBEsol": 2.09, "RPBE": 1.8}}}], "result": {"in the perfect crystal": {"migration_barrier_eV": {"r²SCAN": 1.37, "PBEsol": 1.33, "RPBE": 1.17}}, "along [010]": {"migration_barrier_eV": {"r²SCAN": 2.0, "PBEsol": 2.09, "RPBE": 1.8}}, "along [-100]": {"migration_barrier_eV": {"r²SCAN": 2.0, "PBEsol": 2.09, "RPBE": 1.8}}, "segregation_energy_eV_negative_if_bound": {"r²SCAN": -2.0, "PBEsol": -1.99, "RPBE": -1.72}, "easiest_top_over_the_lowest_state_in_the_perfect_crystal_eV": {"r²SCAN": 0.0, "PBEsol": 0.1, "RPBE": 0.08}, "easiest_direction_less_the_perfect_crystal_eV": {"r²SCAN": 0.64, "PBEsol": 0.76, "RPBE": 0.63}, "agreement": "The methods agree on the sign. In r²SCAN, PBEsol and RPBE the migration barrier is higher along the interface. They span 0.13 eV, or 17% of the largest.", "with_the_segregation_energy_counted": {"about": "That difference plus the segregation energy is the change in the activation energy of the flux that this defect carries, while it's dilute and in equilibrium with the perfect crystal. A strongly bound one soon fills its sites, and then gains less. Another defect may carry more.", "easiest_direction_less_the_perfect_crystal_eV": {"r²SCAN": -1.37, "PBEsol": -1.23, "RPBE": -1.09}, "agreement": "The methods agree on the sign. In r²SCAN, PBEsol and RPBE that flux has a lower activation energy along the interface. They span 0.28 eV, or 20% of the largest."}, "log10_rates": {"about": "The common logarithm of (kT/h) exp(−E/kT), per second, with that migration barrier as E. The prefactor is assumed, and entropies and correlation are left out, so it may be off by a few powers of ten. It's for a defect that is already there.", "at_100_C": {"easiest direction": {"r²SCAN": -14.1, "PBEsol": -15.3, "RPBE": -11.4, "spread": 3.9}, "perfect crystal": {"r²SCAN": -5.6, "PBEsol": -5.1, "RPBE": -2.9, "spread": 2.7}}, "at_400_C": {"easiest direction": {"r²SCAN": -1.8, "PBEsol": -2.5, "RPBE": -0.3, "spread": 2.2}, "perfect crystal": {"r²SCAN": 2.9, "PBEsol": 3.2, "RPBE": 4.4, "spread": 1.5}}}}, "structures": {"of": "Cl in place of Cu, with one Cu vacancy, at the interface, relaxed in r²SCAN", "cell_A": [[6.0007, 6.0007, 0.0], [-12.0015, 6.0007, 0.0], [-1.7239, -0.3663, 21.6312]], "interface_at_z_A": 10.82, "symbols": "Al Al Al Al Al Al Al Al Al Al Al Al Ti Ti Ti Ti Ti Ti Ti Ti Ti Ti Ti Ti Ti Ti Ti Cu Cu Cu Cu Cu Cu Al Al Al Al Al Al Al Al Al Al Al Al Al Al Al Al Al Al Al Al Al Al Al Al Al Al Al Al Al Al Al Al Al Al Al Al Al Al Al Al Al Al Al Al Al Al Al Al Ti Ti Ti Ti Ti Ti Ti Ti Ti Ti Ti Ti Ti Ti Ti Ti Ti Ti Ti Ti Ti Ti Ti Ti Ti Ti Ti Ti Ti Ti Ti Ti Ti Ti Ti Ti Ti Ti Ti Ti Ti Ti Ti Ti Ti Cu Cu Cu Cu Cu Cu Cu Cu Cu Cu Cu Cu Cu Cu Cu Cu Cu Cu Cu Cu Cu Cu Cl", "lowest_form_A": [[-6.83, 7.6, 20.86], [-7.43, 2.85, 21.2], [-4.1, 6.19, 21.25], [-4.16, 10.4, 0.41], [-1.38, 0.16, 21.08], [-7.83, 8.62, 0.28], [-9.13, 5.1, 21.09], [-0.52, 2.74, 21.1], [-0.83, 5.59, 21.53], [-1.54, 2.36, 0.47], [1.98, 5.35, 20.95], [-4.91, 3.7, 20.84], [3.6, 5.19, 18.62], [-7.49, 8.6, 18.37], [0.92, 6.16, 18.39], [1.77, 3.11, 19.14], [-9.32, 6.45, 18.86], [-2.06, 6.85, 19.25], [-0.96, 4.06, 18.81], [-0.3, 1.35, 18.57], [-5.5, 10.45, 19.29], [-4.8, 7.58, 18.87], [-3.84, 4.97, 18.5], [-3.01, 1.9, 19.3], [-6.55, 5.34, 19.23], [-6.14, 2.64, 18.61], [-8.75, 3.72, 18.66], [-4.83, 5.66, 0.28], [-3.94, 8.69, 21.19], [-8.02, 9.75, 20.71], [-11.01, 6.67, 20.82], [-2.58, 4.21, 20.7], [0.56, 7.34, 20.68], [-2.78, 9.8, 2.58], [-4.85, 5.8, 2.71], [0.07, 8.67, 2.75], [-7.86, 6.7, 2.38], [3.08, 3.86, 2.59], [-10.78, 5.76, 2.64], [-5.93, 8.72, 2.4], [4.13, 6.78, 2.62], [-2.94, 3.84, 2.58], [1.14, 5.77, 2.64], [0.09, 2.77, 2.66], [-1.89, 6.82, 2.53], [-5.96, 6.92, 4.94], [-1.78, 8.78, 4.95], [-2.96, 5.78, 4.86], [-4.79, 9.91, 4.86], [0.09, 0.84, 4.97], [-7.85, 8.79, 4.99], [-8.86, 5.86, 5.09], [1.18, 3.87, 5.0], [0.09, 6.87, 4.96], [-1.8, 2.76, 4.95], [3.09, 5.72, 4.93], [-4.84, 3.87, 5.03], [-3.07, 9.97, 7.06], [-4.76, 5.9, 7.19], [-5.82, 2.77, 7.45], [-8.07, 6.85, 7.79], [3.24, 3.76, 7.44], [-11.02, 5.85, 7.42], [-5.94, 8.72, 7.14], [-1.78, 0.81, 7.17], [-2.95, 3.92, 7.26], [1.28, 5.69, 7.23], [0.04, 2.84, 7.34], [-1.82, 6.98, 7.1], [-5.88, 7.45, 9.49], [-1.45, 7.83, 9.61], [-3.49, 5.7, 9.55], [-0.65, 10.91, 9.06], [-0.62, 1.19, 9.63], [-8.53, 9.0, 10.08], [-9.18, 4.19, 9.66], [0.53, 3.64, 9.88], [0.74, 6.34, 9.83], [-2.24, 3.34, 9.82], [3.19, 5.49, 9.49], [-5.02, 3.14, 10.15], [-3.29, 1.35, 11.4], [-8.47, 9.26, 12.71], [0.04, 7.5, 12.18], [1.6, 4.87, 11.95], [-10.53, 7.72, 11.64], [-3.4, 7.84, 11.45], [-1.37, 5.51, 11.33], [-1.0, 2.51, 12.13], [-7.04, 11.56, 11.78], [-6.26, 8.48, 12.0], [-5.36, 5.88, 11.66], [-3.45, 4.04, 12.14], [-8.05, 6.48, 10.93], [-7.4, 3.87, 11.65], [-9.95, 4.64, 12.26], [3.67, 5.63, 14.07], [-7.2, 8.28, 14.8], [1.09, 6.04, 14.43], [1.38, 3.25, 14.17], [-9.43, 6.79, 14.02], [-2.09, 6.97, 13.91], [-1.05, 4.51, 14.01], [-0.11, 1.09, 14.46], [-5.84, 10.45, 14.18], [-4.61, 7.96, 14.08], [-3.69, 4.96, 14.66], [-3.2, 2.23, 14.1], [-6.95, 5.82, 13.82], [-5.67, 3.43, 14.0], [-8.41, 3.56, 14.33], [-3.07, 0.6, 16.51], [-8.74, 9.9, 16.21], [-0.32, 7.57, 16.04], [0.68, 4.21, 16.63], [-10.26, 7.67, 16.62], [-2.94, 7.84, 16.67], [-1.78, 5.4, 16.61], [-1.48, 2.72, 16.32], [-12.55, 5.39, 16.7], [-5.38, 8.99, 16.7], [-5.16, 6.32, 16.41], [-4.17, 3.03, 16.67], [-7.78, 6.5, 16.65], [-6.68, 4.15, 16.51], [-9.91, 5.04, 16.23], [-3.78, 7.84, 1.26], [-6.69, 4.56, 1.5], [-9.97, 7.83, 1.42], [-6.84, 10.88, 1.3], [2.04, 7.82, 1.38], [-0.92, 4.82, 1.39], [-6.88, 4.85, 3.9], [-3.9, 7.87, 3.66], [-6.83, 10.77, 3.72], [-9.84, 7.8, 3.83], [-0.89, 4.81, 3.77], [-3.85, 1.82, 3.78], [-3.86, 7.86, 6.03], [-6.86, 4.86, 6.41], [-9.9, 7.84, 6.29], [-6.84, 10.79, 6.16], [-3.86, 1.82, 6.15], [-0.9, 4.85, 6.14], [-3.73, 8.01, 8.48], [-10.2, 7.66, 8.85], [-1.0, 5.09, 8.54], [-3.67, 1.75, 8.54], [-5.56, 10.27, 10.43]], "top_of_the_easiest_route_A": [[-6.83, 7.6, 20.86], [-7.43, 2.85, 21.2], [-4.1, 6.19, 21.25], [-4.16, 10.4, 0.41], [-1.38, 0.16, 21.08], [-7.83, 8.62, 0.28], [-9.13, 5.1, 21.09], [-0.52, 2.74, 21.1], [-0.83, 5.59, 21.53], [-1.54, 2.36, 0.47], [1.98, 5.35, 20.95], [-4.91, 3.7, 20.84], [3.6, 5.19, 18.62], [-7.49, 8.6, 18.37], [0.92, 6.16, 18.39], [1.77, 3.11, 19.14], [-9.32, 6.45, 18.86], [-2.06, 6.85, 19.25], [-0.96, 4.06, 18.81], [-0.3, 1.35, 18.57], [-5.5, 10.45, 19.29], [-4.8, 7.58, 18.87], [-3.84, 4.97, 18.5], [-3.01, 1.9, 19.3], [-6.55, 5.34, 19.23], [-6.14, 2.64, 18.61], [-8.75, 3.72, 18.66], [-4.83, 5.66, 0.28], [-3.94, 8.69, 21.19], [-8.02, 9.75, 20.71], [-11.01, 6.67, 20.82], [-2.58, 4.21, 20.7], [0.56, 7.34, 20.68], [-2.83, 9.79, 2.63], [-4.92, 5.88, 2.74], [0.02, 8.68, 2.77], [-7.91, 6.72, 2.36], [3.0, 3.9, 2.51], [-10.84, 5.74, 2.61], [-5.97, 8.71, 2.46], [4.08, 6.79, 2.59], [-3.03, 3.89, 2.57], [1.06, 5.82, 2.63], [0.02, 2.83, 2.6], [-1.96, 6.86, 2.6], [-5.96, 6.92, 5.06], [-1.9, 8.84, 5.08], [-3.03, 5.84, 4.97], [-4.89, 9.86, 4.99], [-0.02, 0.85, 4.86], [-7.92, 8.78, 4.9], [-9.02, 5.77, 4.88], [1.1, 3.96, 4.89], [0.02, 6.96, 4.97], [-1.86, 2.8, 4.93], [3.05, 5.74, 4.9], [-4.88, 3.91, 5.04], [-2.92, 10.02, 7.34], [-4.82, 5.81, 7.47], [-5.84, 2.89, 7.45], [-8.21, 6.98, 7.08], [3.13, 3.77, 7.34], [-10.97, 5.84, 7.22], [-6.14, 8.71, 7.33], [-1.79, 0.76, 7.15], [-2.95, 3.93, 7.27], [1.28, 5.74, 7.19], [-0.08, 2.91, 7.23], [-1.83, 7.0, 7.2], [-5.27, 6.01, 10.43], [-1.3, 7.93, 9.7], [-2.93, 5.75, 9.53], [-4.03, 8.12, 9.02], [-0.63, 1.24, 9.56], [-8.07, 8.46, 9.61], [-9.11, 5.74, 9.49], [0.71, 3.7, 9.8], [0.91, 6.38, 9.8], [-2.11, 3.36, 9.84], [3.34, 5.15, 9.69], [-4.87, 3.2, 9.99], [-3.1, 1.33, 11.32], [-8.21, 9.37, 12.28], [0.07, 7.63, 12.14], [1.69, 4.97, 11.97], [-10.3, 7.75, 11.38], [-3.17, 7.63, 11.65], [-0.97, 5.34, 11.38], [-0.82, 2.56, 12.1], [-6.72, 11.72, 11.81], [-5.7, 8.71, 11.52], [-5.16, 6.13, 12.92], [-3.5, 4.29, 12.04], [-7.8, 6.68, 11.67], [-7.0, 4.1, 11.59], [-9.73, 4.74, 12.11], [3.73, 5.59, 14.0], [-7.17, 8.22, 14.52], [1.13, 6.11, 14.39], [1.49, 3.33, 14.04], [-9.51, 6.83, 13.96], [-2.05, 6.91, 14.01], [-0.96, 4.5, 14.1], [-0.1, 1.15, 14.48], [-5.77, 10.49, 14.06], [-4.49, 8.18, 14.2], [-3.55, 4.84, 14.77], [-3.1, 2.2, 14.04], [-7.1, 5.65, 14.29], [-5.58, 3.4, 14.06], [-8.33, 3.51, 14.18], [-3.02, 0.56, 16.48], [-8.65, 9.87, 16.13], [-0.27, 7.53, 16.05], [0.75, 4.22, 16.61], [-10.24, 7.7, 16.59], [-2.92, 7.88, 16.72], [-1.72, 5.42, 16.66], [-1.46, 2.74, 16.33], [-12.51, 5.4, 16.68], [-5.42, 9.0, 16.66], [-5.12, 6.36, 16.32], [-4.14, 2.96, 16.7], [-7.74, 6.58, 16.7], [-6.67, 4.15, 16.63], [-9.84, 5.02, 16.16], [-3.82, 7.85, 1.31], [-6.73, 4.56, 1.5], [-10.03, 7.81, 1.36], [-6.88, 10.86, 1.29], [2.0, 7.86, 1.37], [-1.04, 4.89, 1.37], [-6.92, 4.86, 3.89], [-3.94, 7.89, 3.81], [-6.9, 10.76, 3.7], [-9.93, 7.82, 3.7], [-0.97, 4.85, 3.74], [-3.89, 1.84, 3.77], [-3.95, 7.9, 6.34], [-6.89, 4.92, 6.34], [-10.1, 7.93, 6.06], [-6.9, 10.78, 6.14], [-3.89, 1.84, 6.15], [-0.94, 4.92, 6.09], [-6.84, 6.35, 8.8], [-10.3, 7.79, 8.57], [-0.83, 5.1, 8.48], [-3.52, 1.74, 8.53], [-5.3, 10.63, 10.22]]}, "notes_on_the_results": {"doubts": ["For Cl in place of Cu, with one Cu vacancy, at the interface: the host can rebuild around it into a structure that is 0.56 eV lower in r²SCAN, at the relaxations' settings. That was set aside, so its forms here are only metastable, and a route through rebuilt ones might have a lower top.", "For Cl in place of Cu, with one Cu vacancy, at the interface: its lowest form has an atom on another element's site, and might come apart. Such forms weren't sought systematically, so other cells may have one that was missed. In r²SCAN, at the relaxations' settings, it lies 0.05 eV under the lowest relaxed form with none, from which its barriers would be that much lower. The relaxed hops of its routes don't pass that form, so its barriers assume equilibrium between the forms, and leaving it may take more.", "For Cl in place of Cu, with one Cu vacancy, at the interface: its route along [010] passes a form with an atom on another element's site, and such routes weren't sought systematically.", "For Cl in place of Cu, with one Cu vacancy, at the interface: its route along [-100] passes a form with an atom on another element's site, and such routes weren't sought systematically.", "For Cl in place of Cu, with one Cu vacancy, at the interface: in r²SCAN, the cell without the defect is magnetic, which may be an artefact.", "For Cl in place of Cu, with one Cu vacancy, at the interface: the final single point at its lowest form is magnetic, which lowers it by 0.15 eV in r²SCAN, and it wasn't relaxed in that state.", "For Cl in place of Cu, with one Cu vacancy, at the interface: the final single point at its highest point along [010] is magnetic, which lowers it by 0.15 eV in r²SCAN, and it wasn't relaxed in that state.", "For Cl in place of Cu, with one Cu vacancy, at the interface: its highest hop along [010] moves 4 atoms at once, by 7.2 Å in all, in a cell only 8.5 Å wide, so its barrier may depend on that width.", "For Cl in place of Cu, with one Cu vacancy, at the interface: the final single point at its highest point along [-100] is magnetic, which lowers it by 0.15 eV in r²SCAN, and it wasn't relaxed in that state.", "For Cl in place of Cu, with one Cu vacancy, at the interface: its highest hop along [-100] moves 4 atoms at once, by 7.2 Å in all, in a cell only 8.5 Å wide, so its barrier may depend on that width.", "For Cl in place of Cu, with one Cu vacancy, in the perfect crystal: its lowest form has an atom on another element's site, and might come apart. Such forms weren't sought systematically, so other cells may have one that was missed. The relaxed hops of its routes don't pass that form, so its barriers assume equilibrium between the forms, and leaving it may take more.", "For Cl in place of Cu, with one Cu vacancy, in the perfect crystal: its route in any direction passes a form with an atom on another element's site, and such routes weren't sought systematically.", "At the interface a lone Cu vacancy's lowest form has antisites in r²SCAN. Those weren't sought systematically beside the guest, so the pair may be only metastable, and its values don't compare with that vacancy's."]}, "run_times": ["search for forms and paths on the learned potential PET-MAD (149 atoms): 5,835 s on 16 vCPUs (Intel Xeon).", "r²SCAN relaxations of forms, paths and saddles in the DFT code, 15 runs (149 atoms): 16 to 294 s each on one H100.", "force constants on the learned potential PET-MAD, from which DFT's optimiser starts, 13 runs (149 atoms): 37 to 571 s each on 8 vCPUs (AMD EPYC, Intel Xeon).", "search for forms and paths on the learned potential PET-MAD, 15 runs (95 to 149 atoms): 2 to 3,283 s each on 8 vCPUs (AMD EPYC, Intel Xeon).", "r²SCAN single point, with a search for lower electronic states, in the DFT code, 13 runs (149 atoms): 137 to 265 s each on one H100.", "PBEsol stresses of the perfect crystal, for its lattice, in the DFT code (6 atoms): 51 s on 16 vCPUs (AMD EPYC).", "PBEsol single point, with a search for lower electronic states, in the DFT code, 8 runs (149 atoms): 22 to 42 s each on one H100.", "RPBE stresses of the perfect crystal, for its lattice, in the DFT code (6 atoms): 49 s on 16 vCPUs (AMD EPYC).", "RPBE single point, with a search for lower electronic states, in the DFT code, 8 runs (149 atoms): 30 to 39 s each on one H100.", "r²SCAN single point, with a search for lower electronic states, in the DFT code (150 atoms): 186 s on one H200.", "PBEsol single point, with a search for lower electronic states, in the DFT code (150 atoms): 326 s on 16 vCPUs (AMD EPYC).", "RPBE single point, with a search for lower electronic states, in the DFT code (150 atoms): 628 s on 16 vCPUs (AMD EPYC 9755).", "r²SCAN relaxations of forms, paths and saddles in the DFT code, 10 runs (95 atoms): 142 to 507 s each on 8 vCPUs (AMD EPYC, AMD EPYC 9755).", "r²SCAN single point, with a search for lower electronic states, in the DFT code, 8 runs (95 to 96 atoms): 247 to 669 s each on 8 vCPUs (AMD EPYC, AMD EPYC 9755, Intel Xeon).", "PBEsol single point, with a search for lower electronic states, in the DFT code, 4 runs (95 to 96 atoms): 145 to 199 s each on 8 vCPUs (AMD EPYC, AMD EPYC 9755).", "RPBE single point, with a search for lower electronic states, in the DFT code, 4 runs (95 to 96 atoms): 126 to 188 s each on 8 vCPUs (AMD EPYC, AMD EPYC 9755)."]}